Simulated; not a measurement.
{"subject": "Ge with Sb on 1.56% of the Ge sites (6.8×10²⁰ cm⁻³)", "series": ["Dopants on 1.56% of the Ge sites of Ge (6.8×10²⁰ cm⁻³)", "Sb in Ge"], "host": {"name": "Ge", "space_group": "Fd-3m", "conventional_vectors_ang": {"a": [5.676, 0.0, 0.0], "b": [0.0, 5.676, 0.0], "c": [0.0, 0.0, 5.676]}, "about": "Its lattice was relaxed beforehand in our DFT code, with r²SCAN. Its conduction edge is taken at L, whose valleys hold nearly all of its electrons, though at this lattice most of these methods put the valley at Γ a little lower.", "conduction_edge_at": "L", "valence_edge_at": "Γ"}, "cell": {"about": "One neutral dopant in a periodic cell with the undoped lattice, so the dopants form an ordered array, all of them substitutional, with no pairs, clusters or compensating defects. It doesn't show whether so much can be dissolved, or how much of it would be active in a real sample. In particular, one neutral dopant can't form a negative DX centre by taking another's electron.", "formula": "Ge63Sb", "nearest_dopants_apart_ang": 11.4, "vectors_ang": [[11.353, 0.0, 0.0], [0.0, 11.353, 0.0], [0.0, 0.0, 11.353]]}, "structure": {"method": "r²SCAN in VASP 6.6.1 (our patched build), on a k-mesh of 3×3×3, through Γ, with our own optimiser. PBEsol first relaxed 6 starts with no symmetry in a cell of 64 atoms: the dopant on its site, with its neighbours moved out or in, with a bond broken in either of two ways, and shaken. r²SCAN then relaxed the lowest few there, each with the symmetry that it nearly had, and the best once more with no symmetry and a bond stretched. A form with less symmetry is taken only if it's lower by about 0.03 eV. In r²SCAN, a dopant whose valence differs from the replaced atom's began with a moment, and unless one is given lost it, or was lower without it. A hybrid's own relaxation, which wasn't run, might trap a carrier that this leaves free.", "site": "Ge site, beside 4 Ge", "point_group": "-43m", "keeps_the_site's_symmetry": true, "dopant's_move_ang": 0.0, "bonds_ang": ["Ge 2.631", "Ge 2.631", "Ge 2.631", "Ge 2.631"], "the_replaced_atom's_bonds_ang": ["Ge 2.458", "Ge 2.458", "Ge 2.458", "Ge 2.458"], "atoms_near_the_dopant_ang": ["Sb 0.000 0.000 0.000", "Ge -1.519 -1.519 -1.519", "Ge -1.519 1.519 1.519", "Ge 1.519 -1.519 1.519", "Ge 1.519 1.519 -1.519", "Ge 0.016 2.867 2.867", "Ge -0.016 2.867 -2.867", "Ge -0.016 -2.867 2.867", "Ge 0.016 -2.867 -2.867", "Ge 2.867 0.016 2.867", "Ge 2.867 -0.016 -2.867", "Ge 2.867 2.867 0.016", "Ge 2.867 -2.867 -0.016", "Ge -2.867 -0.016 2.867", "Ge -2.867 0.016 -2.867", "Ge -2.867 2.867 -0.016", "Ge -2.867 -2.867 0.016"]}, "lattice_strain": {"method": "r²SCAN in VASP 6.6.1 (our patched build): the doped cell's stress, less the undoped cell's and corrected for the plane waves' cutoff and the forces left on its atoms, over the host's stiffness. This is the strain that would free the cell, to first order, averaged over the dopant's orientations. It includes the free carriers' own effect. The bands below are at the undoped lattice, and the gap's further change is the undoped host's under this strain, in r²SCAN.", "known_error": "Against measured lattices, for 17 dopants in Si, Ge, diamond, GaAs, GaSb and two oxides, the median error in the strain over the dopants' density was 0.25 Å³, or 9%, with every sign right, which passed our check. In those oxides, Nb's in SrTiO₃ was 1% too large, and Sn's in In₂O₃ 37% too small. It has no layered host. ", "mean_linear_strain_percent": 0.424, "linear_strain_over_the_dopants'_density_ang3": 6.21, "gap's_further_change_eV": -0.043}, "bands": {"method": "Each method is a self-consistent run in VASP 6.6.1 (our patched build) on the structure above, with a Gaussian smearing of 0.08 eV and no spin–orbit coupling. Our own script unfolds its orbitals by projecting them on the host's Bloch states. A doped cell's band edge is where most of the weight of the host's edge state has gone, so the dopant's own states may lie in the gap beyond it. Where the dopant splits degenerate states, an edge or valley is the mean of those that fold onto one k-point of the cell. Changes are from the same cell with no dopant, and an edge's own shift is against the mean potential at the cores of the host's atoms beyond the dopant's neighbours. A share on an atom is that of the weight within all the atoms' spheres. Carriers count as free where over half of their orbital (or 35%, if that gives a whole number of them) lies on the host's few states nearest the edge, or nearly all on its nearest dozen, and the edge itself holds some. Two filled orbitals that share one such state evenly count as one. The plane waves reach 330 eV, with the PAW files Ge_GW and Sb_GW. The undoped host's Fermi surface for that many carriers comes from fine k-meshes of its primitive cell, in the same method, at 0 K, and gives the rigid bands' values. The unfolded band's shift and slope at 4 pairs of k-points then give the values with the dopant, and those with the same carriers in a uniform background in its place. Those points lie away from the array's Bragg planes, on HSE06's surface for the nearest of 0.5, 1, 2 or 3 carriers in the cell. An ordered array also slows an orbital just by mixing in the host's states that it folds nearby, as a random alloy wouldn't. So the slope is divided by that which the same mixture of up to 14 of the nearest would have in the rigid bands. The Fermi level and the edges keep the array's repulsion between those states, except among nearly level ones, whose mean is taken. The optical mass is ne²/ε₀ωp², with ωp unscreened, so a measured plasma edge lies lower by about √ε∞. It has no enhancement by phonons. None of these functionals has the carriers' dynamical screening, which narrows a real doped crystal's gap, and only the hybrid has part of their exchange. The absorption edge is the lowest vertical transition that the carriers don't block, whether or not it's allowed, with no excitons or band tails. The band that holds no carriers is taken to shift as its edge does. The array folds host states near the conduction edge onto each other, and the dopant's self-consistent potential mixes them. The scattering potential is the root-mean-square matrix element between those that first become nearly level, about 0.02 eV from the edge and 0.96 Å⁻¹ apart, times the cell's volume. Where a second band is nearly level at the same wavevector, the mean includes the element with it too, which may be zero by symmetry. In the Born approximation the rate of scattering between them goes as its square. It isn't a mobility, and says nothing of scattering between other states. It's left out where the dopant mixes them strongly with further levels.", "known_error": "The masses missed our check against measured plasma energies: for 10 pairs of host and dopant, HSE06's median error was 32%, and the meta-GGAs' 19 to 34%. In HSE06, Mo in In₂O₃ got no mass, and counts as a miss. P in Ge was within 1%, Sn in In₂O₃ about 10% too light, C in GaAs 45% too heavy, and Nb in SrTiO₃ 65% too light. Two labs' masses for Al in ZnO themselves differ by a factor of 1.8. The rise of the absorption edge, or of the Fermi level over the valence edge, missed our check: for 10 donors in oxides and GaN, HSE06's was always above the measured one, by a median of 0.24 eV, or 82%, and the meta-GGAs' by 0.23 to 0.29 eV. It had the right order in 39 of the 41 pairs of one lab's samples that differ by over 0.05 eV. The gap's narrowing by carriers missed our check: for Si in β-Ga₂O₃ and Zn in GaAs, HSE06 gave only about 12% of that inferred from measurements, and the meta-GGAs about 5%. In our tests on F in ZnO and Al in Si, a cutoff of 620 eV with finer grids moved the meta-GGAs' change of gap, Fermi level and mass by at most 1%. For Al in 54 atoms of Si, a finer k-mesh moved HSE06's by 3%, 1% and under 1%. The array's shape matters. For 147 dopants in two shapes of cell, scaled to one concentration, r²SCAN's change of gap differed by a median of 0.012 eV (28% of it), and for one in ten by over 0.04 eV, or more than its own size. Between two shapes of cell, for 120 donors and acceptors in r²SCAN, the dopant's effect on the Fermi level differed by a median of 0.006 eV (2% of its depth), and for one in ten by over 0.04 eV (9%). Its effect on the mass differed by under 4% of the mass for nine in ten. ", "HSE06, a screened hybrid": {"k_mesh": "2×2×2, shifted off Γ", "spin": "It was run without spin.", "outcome": "Each dopant gives 1 free electron to the host's conduction band, or 6.8×10²⁰ cm⁻³.", "undoped_gap_eV": 0.734, "gap_change_eV": -0.021, "conduction_edge": {"shift_eV": -0.077, "weight_kept_percent": 99, "on_the_dopant_percent": 1.8}, "valence_edge": {"shift_eV": -0.056, "weight_kept_percent": 100, "on_the_dopant_percent": 2.3}, "next_valleys": [{"band": "conduction", "at": "Γ", "from_the_edge_when_undoped_eV": -0.042, "change_eV": 0.029}, {"band": "conduction", "at": "0.81 of the way from Γ to X", "from_the_edge_when_undoped_eV": 0.322, "change_eV": -0.003}], "free_electrons": {"with_the_dopant": {"fermi_level_above_the_conduction_edge_eV": 0.404, "fermi_level_above_the_valence_edge_eV": 1.117, "absorption_edge's_rise_eV": 0.433, "optical_mass_in_electron_masses": 0.165, "unscreened_plasma_energy_eV": 2.39}, "undoped_in_a_uniform_background": {"gap_change_eV": -0.028, "fermi_level_above_the_conduction_edge_eV": 0.406, "absorption_edge's_rise_eV": 0.428, "optical_mass_in_electron_masses": 0.164, "unscreened_plasma_energy_eV": 2.39}, "undoped_with_rigid_bands": {"fermi_level_above_the_conduction_edge_eV": 0.401, "absorption_edge's_rise_eV": 0.451, "optical_mass_in_electron_masses": 0.166, "unscreened_plasma_energy_eV": 2.38, "states_at_the_fermi_level_per_eV_cm3": 4.5e+21}}, "band_at_the_fermi_surface": {"slope_over_the_undoped_band's": 1.01, "at_each_pair_of_k_points": [1.03, 1.01, 1.0, 1.01], "with_only_the_seven_nearest_put_down_to_the_array": 1.01, "with_the_array's_own_slowing": 0.99, "weight_kept_percent": 98, "on_the_dopant_percent": 3.3, "mostly_in_its_shell": "s", "on_the_replaced_atom_when_undoped_percent": 1.6}, "scattering_potential_for_electrons_eV_ang3": 6.0, "notes": ["In this method the undoped conduction band has another state 0.03 eV further into the gap than the edge that is followed, and so a narrower gap than is given."]}, "r²SCAN, a meta-GGA": {"k_mesh": "6×6×6, shifted off Γ", "spin": "It was run without spin.", "outcome": "Each dopant gives 1 free electron to the host's conduction band, or 6.8×10²⁰ cm⁻³.", "undoped_gap_eV": 0.448, "gap_change_eV": 0.0, "conduction_edge": {"shift_eV": -0.054, "weight_kept_percent": 99, "on_the_dopant_percent": 2.4}, "valence_edge": {"shift_eV": -0.054, "weight_kept_percent": 99, "on_the_dopant_percent": 2.3}, "next_valleys": [{"band": "conduction", "at": "Γ", "from_the_edge_when_undoped_eV": -0.062, "change_eV": 0.02}, {"band": "conduction", "at": "0.81 of the way from Γ to X", "from_the_edge_when_undoped_eV": 0.346, "change_eV": -0.017}], "free_electrons": {"with_the_dopant": {"fermi_level_above_the_conduction_edge_eV": 0.407, "fermi_level_above_the_valence_edge_eV": 0.856, "absorption_edge's_rise_eV": 0.483, "optical_mass_in_electron_masses": 0.166, "unscreened_plasma_energy_eV": 2.38}, "undoped_in_a_uniform_background": {"gap_change_eV": -0.007, "fermi_level_above_the_conduction_edge_eV": 0.41, "absorption_edge's_rise_eV": 0.479, "optical_mass_in_electron_masses": 0.166, "unscreened_plasma_energy_eV": 2.38}, "undoped_with_rigid_bands": {"fermi_level_above_the_conduction_edge_eV": 0.409, "absorption_edge's_rise_eV": 0.485, "optical_mass_in_electron_masses": 0.166, "unscreened_plasma_energy_eV": 2.38, "states_at_the_fermi_level_per_eV_cm3": 4.4e+21}, "rigid_bands'_change_with_spin_orbit_coupling": {"fermi_level's_depth_eV": 0.0, "optical_mass_percent": 0}}, "band_at_the_fermi_surface": {"slope_over_the_undoped_band's": 1.0, "at_each_pair_of_k_points": [1.02, 1.0, 1.0, 1.0], "with_only_the_seven_nearest_put_down_to_the_array": 1.0, "with_the_array's_own_slowing": 0.99, "weight_kept_percent": 98, "on_the_dopant_percent": 3.2, "mostly_in_its_shell": "s", "on_the_replaced_atom_when_undoped_percent": 1.6}, "scattering_potential_for_electrons_eV_ang3": 7.0, "notes": ["In this method the undoped conduction band has another state 0.06 eV further into the gap than the edge that is followed, and so a narrower gap than is given."]}, "TASK, a meta-GGA made for band gaps": {"k_mesh": "6×6×6, shifted off Γ", "spin": "It was run without spin.", "outcome": "Each dopant gives 1 free electron to the host's conduction band, or 6.8×10²⁰ cm⁻³.", "undoped_gap_eV": 0.785, "gap_change_eV": -0.008, "conduction_edge": {"shift_eV": -0.065, "weight_kept_percent": 99, "on_the_dopant_percent": 2.6, "split_between": [{"shift_eV": -0.106, "weight_percent": 24}, {"shift_eV": -0.052, "weight_percent": 75}]}, "valence_edge": {"shift_eV": -0.058, "weight_kept_percent": 100, "on_the_dopant_percent": 2.2}, "next_valleys": [{"band": "conduction", "at": "Γ", "from_the_edge_when_undoped_eV": -0.077, "change_eV": 0.025}, {"band": "conduction", "at": "0.81 of the way from Γ to X", "from_the_edge_when_undoped_eV": 0.439, "change_eV": -0.023}], "free_electrons": {"with_the_dopant": {"fermi_level_above_the_conduction_edge_eV": 0.417, "fermi_level_above_the_valence_edge_eV": 1.194, "absorption_edge's_rise_eV": 0.507, "optical_mass_in_electron_masses": 0.165, "unscreened_plasma_energy_eV": 2.39}, "undoped_in_a_uniform_background": {"gap_change_eV": -0.012, "fermi_level_above_the_conduction_edge_eV": 0.419, "absorption_edge's_rise_eV": 0.506, "optical_mass_in_electron_masses": 0.165, "unscreened_plasma_energy_eV": 2.39}, "undoped_with_rigid_bands": {"fermi_level_above_the_conduction_edge_eV": 0.418, "absorption_edge's_rise_eV": 0.516, "optical_mass_in_electron_masses": 0.165, "unscreened_plasma_energy_eV": 2.39, "states_at_the_fermi_level_per_eV_cm3": 3e+21}}, "band_at_the_fermi_surface": {"slope_over_the_undoped_band's": 1.0, "at_each_pair_of_k_points": [1.03, 1.0, 1.0, 1.0], "with_only_the_seven_nearest_put_down_to_the_array": 1.0, "with_the_array's_own_slowing": 0.99, "weight_kept_percent": 98, "on_the_dopant_percent": 3.4, "mostly_in_its_shell": "s", "on_the_replaced_atom_when_undoped_percent": 1.6}, "scattering_potential_for_electrons_eV_ang3": 5.0, "notes": ["In this method the undoped conduction band has another state 0.08 eV further into the gap than the edge that is followed, and so a narrower gap than is given."]}, "LAK, a meta-GGA made for gaps and bonding": {"k_mesh": "6×6×6, shifted off Γ", "spin": "It was run without spin.", "outcome": "Each dopant gives 1 free electron to the host's conduction band, or 6.8×10²⁰ cm⁻³.", "undoped_gap_eV": 0.754, "gap_change_eV": -0.008, "conduction_edge": {"shift_eV": -0.059, "weight_kept_percent": 99, "on_the_dopant_percent": 2.8, "split_between": [{"shift_eV": -0.096, "weight_percent": 24}, {"shift_eV": -0.047, "weight_percent": 75}]}, "valence_edge": {"shift_eV": -0.051, "weight_kept_percent": 100, "on_the_dopant_percent": 2.2}, "next_valleys": [{"band": "conduction", "at": "Γ", "from_the_edge_when_undoped_eV": 0.032, "change_eV": 0.017}, {"band": "conduction", "at": "0.81 of the way from Γ to X", "from_the_edge_when_undoped_eV": 0.301, "change_eV": -0.013}], "free_electrons": {"with_the_dopant": {"fermi_level_above_the_conduction_edge_eV": 0.371, "fermi_level_above_the_valence_edge_eV": 1.118, "absorption_edge's_rise_eV": 0.344, "optical_mass_in_electron_masses": 0.178, "unscreened_plasma_energy_eV": 2.3}, "undoped_in_a_uniform_background": {"gap_change_eV": -0.007, "fermi_level_above_the_conduction_edge_eV": 0.374, "absorption_edge's_rise_eV": 0.346, "optical_mass_in_electron_masses": 0.178, "unscreened_plasma_energy_eV": 2.3}, "undoped_with_rigid_bands": {"fermi_level_above_the_conduction_edge_eV": 0.374, "absorption_edge's_rise_eV": 0.354, "optical_mass_in_electron_masses": 0.178, "unscreened_plasma_energy_eV": 2.3, "states_at_the_fermi_level_per_eV_cm3": 4.8e+21}}, "band_at_the_fermi_surface": {"slope_over_the_undoped_band's": 1.0, "at_each_pair_of_k_points": [1.02, 1.0, 1.0, 1.0], "with_only_the_seven_nearest_put_down_to_the_array": 1.0, "with_the_array's_own_slowing": 0.98, "weight_kept_percent": 98, "on_the_dopant_percent": 3.9, "mostly_in_its_shell": "s", "on_the_replaced_atom_when_undoped_percent": 1.6}}, "agreement": "The methods agree on the number of free carriers. At the undoped lattice the gap narrows in HSE06, and changes by no more than 0.01 eV in r²SCAN, TASK and LAK. Against the rigid bands', the optical mass changes by no more than 8% in HSE06, r²SCAN, TASK and LAK."}, "run_times": ["PBEsol relaxation of a doped cell in VASP, 6 runs (64 atoms): 191 to 329 s each on 8 vCPUs (AMD EPYC).", "r²SCAN relaxation of a doped cell in VASP (64 atoms): 533 s on 16 vCPUs (AMD EPYC).", "r²SCAN relaxation of a doped cell in VASP (64 atoms): 916 s on 32 vCPUs (AMD EPYC).", "r²SCAN bands of the doped cell in VASP (64 atoms): 285 s on 32 vCPUs (AMD EPYC).", "r²SCAN stress of the doped cell in VASP (64 atoms): 870 s on 16 vCPUs (Intel Xeon).", "r²SCAN stress of the undoped cell in VASP (64 atoms): 479 s on 16 vCPUs (AMD EPYC).", "r²SCAN bands of the undoped cell in VASP (64 atoms): 293 s on 32 vCPUs (AMD EPYC).", "r²SCAN bands of the undoped cell with carriers in a uniform background in VASP (64 atoms): 430 s on 32 vCPUs (AMD EPYC).", "TASK bands of the doped cell in VASP (64 atoms): 279 s on 32 vCPUs (AMD EPYC).", "TASK bands of the undoped cell in VASP (64 atoms): 286 s on 32 vCPUs (AMD EPYC).", "TASK bands of the undoped cell with carriers in a uniform background in VASP (64 atoms): 269 s on 32 vCPUs (AMD EPYC).", "LAK bands of the doped cell in VASP (64 atoms): 386 s on 32 vCPUs (AMD EPYC).", "LAK bands of the undoped cell in VASP (64 atoms): 278 s on 32 vCPUs (Intel Xeon).", "LAK bands of the undoped cell with carriers in a uniform background in VASP (64 atoms): 267 s on 32 vCPUs (Intel Xeon).", "HSE06 bands of the doped cell in VASP (64 atoms): 5,169 s on 32 vCPUs (Intel Xeon).", "HSE06 bands of the undoped cell in VASP (64 atoms): 974 s on 32 vCPUs (AMD EPYC).", "HSE06 bands of the undoped cell with carriers in a uniform background in VASP (64 atoms): 1,145 s on 32 vCPUs (AMD EPYC)."]}